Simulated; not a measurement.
{"step": "MoOCl4* + Si* → MoOCl3* + SiCl*", "face": "Mo₅Si₃(110)", "about": "Part of a network of reactions for the thermal atomic layer deposition of Mo5Si3 on itself. The slab was cut from the crystal at rev-vdW-DF2's lattice (a = 9.661, c = 4.905 Å), and is 6.8 Å thick, with its lowest 39% of atoms held and Si outermost. In rev-vdW-DF2 it had the lowest surface energy of 18 endings of 3 low-index faces that aren't polar, each in its smallest cell, at chemical potentials midway between those of the film's equilibria with its two neighbouring solids. In rev-vdW-DF2's tests of this slab with Cl, CO and an adatom, a finer k-mesh than the energies' moved an energy of adsorption by up to 0.01 eV (0.7%), a wider cell (where the site was the same) by 0.010 eV (0.5%), and more held layers by 0.11 eV (5.8%), where the percentages are of those energies' mean size.", "method": "Plane-wave PAW DFT in our DFT code. rev-vdW-DF2 made the structures and vibrations, from starts that learned potentials proposed, and r²SCAN+rVV10, optB88-vdW and RPBE are single points on those structures. optB88-vdW is close kin to rev-vdW-DF2, so their agreement shows little, and RPBE has no dispersion, so it binds large fragments too weakly. A star marks what is adsorbed. Each fragment is alone in its cell on a clean face, where a film that grows is crowded and rough. Energies are electronic, with no zero-point energy unless they say so. The slab is Mo30Si24, with its lowest 21 atoms held, in a cell of 1.01 nm² by 25 Å, with a dipole correction. Its k-mesh is 2×2 shifted for structures and 3×3 for energies, which are extrapolated from a Gaussian smearing of 0.2 eV. Each energy had a search for lower electronic states. rev-vdW-DF2's also tested for a magnet, and the other methods have spin only where it found one. Wavenumbers are with the slab held still, so by the reduced mass the stretch of a bond to one of its atoms is too low, by up to about half where that atom is much the lighter. Reactants and products are each at their lowest found, and apart, from runs that aren't among those timed here. For a metal complex that any cycle doses, a whole silane, H2, O2, O3 and N2O, that is only among the forms in which it lands from the gas. Atoms count as bonded within 1.22 times the sum of their covalent radii plus 0.1 Å, and hollows of different stacking aren't told apart.", "search": "The learned potential PET-MAD began 18 scans and 40 guesses with the bonds half made, and refined the lowest, which it also tried at 24 other places. Another learned potential climbed from 32 copies of the lowest tops. DFT tried 4 of the lowest paths, and a lower one may exist. Moves between sites and conformers are taken to be faster than the step. One calculator jumped between all these structures, which is the likely cause of any warning on its trajectory's energy.", "known_errors": ["Against 15 barriers of small molecules on Ru, Rh, Ir and NiAl, derived from measurements (three are those of functionals that match molecular beams, one of them RPBE), the mean absolute error was 0.41 eV (46% of the mean size) in rev-vdW-DF2, 0.50 (55%) in r²SCAN+rVV10, 0.35 (39%) in optB88-vdW and 0.16 (18%) in RPBE. On average rev-vdW-DF2 put the 7 from the gas 0.56 eV (77%) too low, the 5 splittings on the surface 0.29 eV (31%) too low and the 3 recombinations 0.28 eV (22%) too high. In rev-vdW-DF2, 29 differences between them of over 0.2 eV (0.87 on average) were 58% off, and 86% had the right sign. So rev-vdW-DF2 missed our pass mark (0.2 eV and 25%, with differences under 50% off and 85% right in sign). RPBE met it. Trends between faces are barely tested. No measured case had a halogen, a precursor or a large ligand, or was on Mo or a silicide.", "In all 26 whole reactions that were checked against tabulated enthalpies (of metal halides, carbonyls and RuO₄), all four methods put the way from the gaseous precursor to the film too far uphill, by a mean 1.6 to 1.9 eV a molecule (47% to 57% of the mean size). Their spread doesn't show this error, and how it's shared among the steps is unknown.", "A random 162 steps were searched again on PET-MAD alone, about three times as hard and from another seed. In rev-vdW-DF2 its top was over 0.1 eV lower (about 14% of a typical barrier) in 24, and that much higher in 11. Only 10 of the lower ones were converged saddles that lead to the products, and those were at most 0.5 eV lower.", "As a test of the program alone, VASP made r²SCAN+rVV10 single points on the same structures for 1099 steps of smaller fragments without spin. Its barriers differed from our DFT code's by a mean 0.004 eV (0.6% of their mean size), and by at most 0.03."], "outcome": "The top is a saddle that was converged on DFT's forces, with a negative curvature along its mode. DFT relaxations from its two sides gave the structures before and after it. Those could stop at 0.05 eV/Å, so either may be a shelf and no true minimum.", "top_above_the_reactants_eV": {"rev-vdW-DF2": 1.01, "r²SCAN+rVV10": 1.09, "optB88-vdW": 0.88, "RPBE": 0.75, "range": "0.34 eV, 36% of their mean size (0.21 eV without RPBE)"}, "reaction_energy_eV": {"rev-vdW-DF2": -1.05, "r²SCAN+rVV10": -1.08, "optB88-vdW": -1.13, "RPBE": -1.23, "range": "0.18 eV, 16% of their mean size (0.08 eV without RPBE)", "signs": "agree"}, "rates": {"about": "By transition-state theory, at kT/h over the highest in free energy of the top and the two sides, with no tunnelling, diffusion or count of equivalent paths. Where two fragments meet, a constant is per site, and is to be multiplied by both coverages. The adsorbate's atoms vibrate harmonically on a rigid slab, with imaginary modes and those under 50 cm⁻¹ raised to that, which understates the entropy of what is loosely bound.", "°C": [200, 300, 400], "forward": {"rev-vdW-DF2_zero_point_change_to_the_top_eV": -0.02, "rev-vdW-DF2_prefactor_over_the_top_at_300_°C_per_s": "2.4e+13", "log10_rate_constant_per_s": {"rev-vdW-DF2": [2.8, 4.7, 6.0], "r²SCAN+rVV10": [1.9, 4.0, 5.4], "optB88-vdW": [4.3, 5.9, 7.0], "RPBE": [5.6, 7.0, 8.0], "range": [3.7, 3.0, 2.6], "range_without_RPBE": [2.4, 1.9, 1.6]}}, "backward": {"rev-vdW-DF2_zero_point_change_to_the_top_eV": -0.03, "rev-vdW-DF2_prefactor_over_the_top_at_300_°C_per_s": "3.3e+12", "log10_rate_constant_per_s": {"rev-vdW-DF2": [-9.2, -5.4, -2.7], "r²SCAN+rVV10": [-10.3, -6.3, -3.5], "optB88-vdW": [-8.6, -4.9, -2.3], "RPBE": [-8.3, -4.7, -2.1], "range": [2.0, 1.6, 1.4], "range_without_RPBE": [1.7, 1.4, 1.2]}}}, "in_rev-vdW-DF2": {"apart": {"MoOCl4*": "Mo to 3 Mo and 3 Si; Cl to 2 Mo (×2); Cl to 1 Si; O to 1 Si", "Si*": "Si to 3 Mo and 3 Si", "MoOCl3*": "Mo to 3 Mo and 3 Si; Cl to 2 Mo (×2); O to 1 Si", "SiCl*": "Si to 2 Mo and 1 Si"}, "along_the_path": {"before": {"eV_against_the_top_on_the_structures_mesh": -0.35, "parting_Mo1–Cl5_Å": 2.37, "forming_Cl5–Si7_Å": 2.97, "bonded": "Mo to 1 Mo and 2 Si; Cl to 1 Si; O to 2 Mo and 1 Si; Si to 3 Mo and 3 Si"}, "top": {"eV_against_the_top_on_the_structures_mesh": 0.0, "parting_Mo1–Cl5_Å": 3.04, "forming_Cl5–Si7_Å": 2.2, "bonded": "Mo to 1 Mo and 2 Si; Cl to 1 Si; O to 2 Mo and 1 Si; Si to 3 Mo and 3 Si"}, "after": {"eV_against_the_top_on_the_structures_mesh": -0.35, "parting_Mo1–Cl5_Å": 4.38, "forming_Cl5–Si7_Å": 2.07, "bonded": "Mo to 1 Mo and 2 Si; Cl to 1 Si; O to 2 Mo and 1 Si; Si to 3 Mo and 3 Si"}}, "at_the_top": {"bonds_to_the_slab_Å": {"Mo1–Si(s)": [2.53, 2.8], "Mo1–Mo(s)": [2.65], "Cl4–Si(s)": [2.38], "O6–Si(s)": [1.79], "O6–Mo(s)": [2.11, 2.21], "Si7–Si(s)": [2.35, 2.52, 2.56], "Si7–Mo(s)": [2.83, 2.94, 3.04]}, "own_bonds_Å": {"Mo1–Cl2": 2.31, "Mo1–Cl3": 2.36, "Mo1–Cl4": 2.49, "Mo1–O6": 2.29, "Cl5–Si7": 2.2}, "bader_charge_e": -1.74, "bader_charges_e": {"Mo1": 1.29, "Cl2": -0.47, "Cl3": -0.48, "Cl4": -0.54, "Cl5": -0.66, "O6": -1.33, "Si7": 0.44}, "work_function_eV": {"clean": 4.92, "with_it": 5.91}, "d_band_centre_of_the_bonded_atoms_when_clean_eV": -0.34, "largest_move_of_a_slab_atom_Å": 0.2, "wavenumbers_cm-1": "96i 47 59 68 99 116 119 138 147 154 166 175 211 239 286 320 351 354 374 420 477", "structure_Å": "Mo1 0.00 0.00 1.64; Cl2 1.48 0.45 3.36; Cl3 -1.61 -0.81 3.17; Cl4 -1.43 2.01 2.00; Cl5 0.77 -2.87 2.28; O6 -1.62 -0.76 0.21; Si7 -0.04 -4.23 0.75; Mo(s) 0.11 -0.51 -0.96; Si(s) 0.72 1.85 0.06; Si(s) 2.35 0.06 0.12; Si(s) -0.53 -6.64 0.06; Si(s) -2.71 0.17 -0.86; Mo(s) -1.74 -2.67 -0.89; Mo(s) -0.74 -5.02 -2.09; Si(s) 0.97 -3.15 -1.08; Mo(s) 1.76 -5.81 -0.95; Si(s) -2.34 -4.99 0.07"}}, "doubts": ["Some of these results are doubtful; see the notes after them."], "notes_on_the_results": {"doubts": ["MoOCl3* is 0.71 eV higher in rev-vdW-DF2 in the lowest pose found with no bond past the usual limit."]}, "run_times": ["a search for a fragment's poses with the learned potential PET-MAD (60 atoms): 1,306 s on 16 vCPUs (Intel Xeon).", "a search for a step's saddles with the learned potential PET-MAD (61 atoms): 1,293 s on 16 vCPUs (Intel Xeon).", "rev-vdW-DF2 search for a saddle and its ends in our DFT code, with the learned potential PET-MAD choosing the steps, 2 runs (61 atoms): 552 to 770 s each on 16 vCPUs (AMD EPYC, Intel Xeon).", "rev-vdW-DF2 relaxation of a slab in our DFT code (54 atoms): 20 s on 16 vCPUs (AMD EPYC).", "rev-vdW-DF2 single point on a slab in our DFT code, with a search for lower electronic states, 3 runs (54 to 61 atoms): 17 to 299 s each on 16 vCPUs (AMD EPYC, Intel Xeon).", "r²SCAN+rVV10 single point on a slab in our DFT code, with a search for lower electronic states, 2 runs (54 to 61 atoms): 51 to 115 s each on 16 vCPUs (AMD EPYC, Intel Xeon).", "optB88-vdW single point on a slab in our DFT code, with a search for lower electronic states, 2 runs (54 to 61 atoms): 32 to 41 s each on 16 vCPUs (AMD EPYC, Intel Xeon).", "RPBE single point on a slab in our DFT code, with a search for lower electronic states, 2 runs (54 to 61 atoms): 24 to 41 s each on 16 vCPUs (AMD EPYC, Intel Xeon).", "searches for saddles and their ends with a learned potential, and not DFT (61 atoms): 22 s on one shared H100.", "rev-vdW-DF2 force constants of an adsorbate by finite differences in our DFT code, 2 runs (61 atoms): 262 to 391 s each on 16 vCPUs (AMD EPYC, Intel Xeon)."]}